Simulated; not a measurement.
{"formula": "BaAgAu2Ga", "space_group": "I-4m2", "property": "Bader charges", "method": {"name": "r²SCAN, with Bader's analysis of the density", "program": "our DFT code", "known_error": "In our tests on over 100 crystals, our DFT code's and VASP's mean charges of an element differed by 0.01 e in the median, and by about 0.3 e at most, in perchlorates, where our DFT code's match a calculation with all the electrons."}, "notes": ["A Bader charge is not an oxidation state: in a salt it's usually smaller, and in an alloy it also counts how the atoms share the space.", "Our own script averages the atoms' charges, and gives any maximum of the density on a bond between two like atoms of a non-metal or metalloid to those atoms.", "Electrons between the atoms, as in an electride, count as an atom's unless the density has a maximum there.", "The values leave out spin–orbit coupling."], "structure": {"cell": {"a": 4.506, "c": 11.75}, "sites": [["Ba", "2a", 0, 0, 0], ["Ag", "2c", 0, 0.5, 0.25], ["Au", "4e", 0, 0, 0.3809], ["Ga", "2d", 0, 0.5, 0.75]], "relaxed_in": "r²SCAN", "starting_structure": "a calculated one from the Alexandria database"}, "values": {"mean_charges_e": {"Ba": 1.36, "Ag": -0.05, "Au": -0.82, "Ga": 0.33}, "mean_basin_volumes_Å3": {"Ba": 26.1, "Ag": 20.8, "Au": 26.9, "Ga": 18.6}}, "ground_state": {"method": "r²SCAN", "program": "our DFT code", "energy_above_hull_meV_per_atom": 68, "magnetic_order": "none"}, "run_times": {"this_property": ["Our DFT code, r²SCAN single point with Bader charges (5 atoms, 864 k-points): 28 s on 4 vCPUs (AMD EPYC)."]}}